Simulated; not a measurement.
{"formula": "CaAu11Si", "space_group": "C2/m", "property": "Bader charges", "method": {"name": "r²SCAN, with Bader's analysis of the density", "program": "our DFT code", "known_error": "In our tests on over 100 crystals, our DFT code's and VASP's mean charges of an element differed by 0.01 e in the median, and by about 0.3 e at most, in perchlorates, where our DFT code's match a calculation with all the electrons."}, "notes": ["Sites are numbered by element in the order of the structure's list, and are given only where an element's atoms differ by 0.05 e or more.", "A Bader charge is not an oxidation state: in a salt it's usually smaller, and in an alloy it also counts how the atoms share the space.", "Our own script averages the atoms' charges, and gives any maximum of the density on a bond between two like atoms of a non-metal or metalloid to those atoms.", "Electrons between the atoms, as in an electride, count as an atom's unless the density has a maximum there.", "The values leave out spin–orbit coupling."], "values": {"mean_charges_e": {"Ca": 1.54, "Au": -0.23, "Si": 0.96}, "charges_of_unlike_sites_e": {"Au1": -0.31, "Au2": -0.13, "Au3": -0.35, "Au4": -0.14}, "mean_basin_volumes_Å3": {"Ca": 14.2, "Au": 19.8, "Si": 11.8}}, "structure": {"cell": {"a": 5.481, "b": 13.649, "c": 6.799, "beta": 106.7}, "sites": [["Ca", "2a", 0, 0, 0], ["Au", "2c", 0, 0, 0.5], ["Au", "4e", 0.25, 0.25, 0], ["Au", "8j", 0.0638, 0.3959, 0.2232], ["Au", "8j", 0.1346, 0.176, 0.3506], ["Si", "2d", 0, 0.5, 0.5]], "relaxed_in": "r²SCAN", "starting_structure": "a calculated one from the Alexandria database"}, "ground_state": {"method": "r²SCAN", "program": "our DFT code", "energy_above_hull_meV_per_atom": 40, "magnetic_order": "none"}, "run_times": {"this_property": ["Our DFT code, r²SCAN single point with Bader charges (13 atoms, 420 k-points): 37 s on 16 vCPUs (Intel Xeon)."]}}